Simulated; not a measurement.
{"formula": "NiGeO3", "space_group": "R-3", "property": "surface energy and band edges", "of": {"face": "(0 1 -1 2)", "termination": "O, with O at 0.17 Å and NiGe at 0.46 Å beneath it as cut"}, "method": {"name": "r²SCAN+U (U = 2.4 eV on Ni) on a slab, with HSE06 for the band edges that are marked so", "program": "dft", "known_error": "Magnets with a gap are untested, and on ten faces of other crystals ionisation energies were on average 0.8 eV too low in r²SCAN and 0.4 eV off in HSE06, and up to 1.7 and 1.1 too low. No slab in those tests had a U."}, "notes": ["The slab was started in the crystal's magnetic order, and no other was tried at the face.", "The band edges are the crystal's own, and leave out the face's states in the gap.", "The moments are sizes, for each element's outermost atoms, however deep those lie. Each is within a sphere whose radius is about 0.4 of its atom's shortest bond, so a change in that bond at the face changes the value by that alone.", "The cut breaks 7.5 Ge–O (1.86 Å) and 7.5 Ni–O (2.02 Å) bonds per nm², for the two new faces together.", "With a U, the d or f electrons at a face may have several states, and no other was sought.", "The slab is bare and stoichiometric. A learned potential (PET-OMat) chose its cut and starting positions, from which r²SCAN+U relaxed it, with its middle held. A reconstruction may have been missed.", "The remaining notes are on the crystal's structure and ground state.", "In our tests on oxides of divalent Mn or Ni, the gap in r²SCAN with a U was mostly too narrow, by up to 1.8 eV.", "r²SCAN+U can choose the wrong magnetic order, or give one to a crystal that really has none."], "values": {"surface_energy_J_per_m2": 1.44, "ionisation_energy_eV": 7.12, "electron_affinity_eV": 3.42, "ionisation_energy_hse06_eV": 7.79, "electron_affinity_hse06_eV": 3.0, "gap_at_face_eV": 3.12, "filled_surface_states_above_valence_top_eV": 0.32, "empty_surface_states_below_conduction_bottom_eV": 0.27, "tensile_surface_stress_averaged_over_directions_N_per_m": 0.8, "outer_atoms_move_out_from_slab_middle_A": {"O": -0.02}, "moment_within_spheres_of_topmost_atoms_μB": {"Ni": 1.66}, "their_moment_within_spheres_in_the_crystal_μB": {"Ni": 1.7}}, "structure": {"cell": {"a": 4.929, "c": 13.738}, "sites": [["Ni", "6c", 0, 0, 0.1448], ["Ge", "6c", 0, 0, 0.3469], ["O", "18f", 0.0185, 0.3736, 0.9231]], "relaxed_in": "r²SCAN+U (U = 2.4 eV on Ni)", "starting_structure": "a calculated one from the Alexandria database", "slab": {"atoms": 100, "thickness_A": 18.1, "surface_cell": {"a": 4.93, "b": 10.78, "gamma": 90.0}}}, "ground_state": {"method": "r²SCAN+U", "program": "dft", "energy_above_hull_meV_per_atom": 25, "magnetic_order": "antiferromagnetic"}, "run_times": {"this_property": ["The learned potential PET-OMat, first guess at the structure, which DFT may not use (20 atoms): 8 s on 4 vCPUs (AMD EPYC).", "The learned potential PET-OMat, screening and relaxations of candidate slabs, 4 runs: from 52 s (at most 96 atoms, 1 face) to 6.9 min (at most 200 atoms, 8 faces) on 16 vCPUs (Intel Xeon), summing to 10 min.", "r²SCAN+U relaxation in a fixed cell (40 atoms, 16 k-points, spin-polarised, cell with vacuum, 4 steps): 97 s on 4 vCPUs (Intel Xeon Platinum 8488C).", "r²SCAN+U relaxation in a fixed cell (80 atoms, 8 k-points, spin-polarised, cell with vacuum, 5 steps): 91 s on 16 vCPUs (AMD EPYC).", "r²SCAN+U single point, 3 runs (spin-polarised): from 20 s (20 atoms, 75 k-points) to 1.9 min (20 atoms, 90 k-points) on 4 vCPUs, summing to 2.7 min.", "r²SCAN+U single point (80 atoms, 10 k-points, spin-polarised, cell with vacuum): 5 s on one H100 GPU.", "r²SCAN+U relaxation in a fixed cell, 4 runs (spin-polarised, cell with vacuum): from 22 s (60 atoms, 16 k-points, 2 steps) to 3.5 min (120 atoms, 8 k-points, 4 steps) on 16 vCPUs (AMD EPYC), summing to 6.8 min.", "r²SCAN+U single point, 6 runs (spin-polarised, cell with vacuum): from 26 s (60 atoms, 6 k-points) to 2.2 min (120 atoms, 10 k-points) on 16 vCPUs (AMD EPYC), summing to 5.7 min.", "r²SCAN+U single point, 2 runs (spin-polarised): 23 s (20 atoms, 70 k-points) and 34 s (40 atoms, 9 k-points, cell with vacuum) on 4 vCPUs (AMD EPYC).", "r²SCAN+U single point with band energies, 3 runs (spin-polarised, cell with vacuum): from 41 s (60 atoms, 25 k-points, bands at 14 k-points) to 4.6 min (120 atoms, 10 k-points, bands at 22 k-points) on 16 vCPUs (AMD EPYC), summing to 8.3 min.", "r²SCAN+U single point with band energies, 2 runs (20 atoms, bands at 1 k-point, spin-polarised): 11 s (32 k-points) and 12 s (49 k-points) on 4 vCPUs (AMD EPYC).", "HSE06 single point with band energies (20 atoms, 32 k-points, bands at 3 k-points, spin-polarised): 37 s on 16 vCPUs (AMD EPYC).", "HSE06 single point, 3 runs (spin-polarised, cell with vacuum): from 2.4 min (40 atoms, 9 k-points) to 5.4 min (80 atoms, 3 k-points) on 16 vCPUs (AMD EPYC), summing to 13 min.", "Together these used 13 vCPU-hours and 5 s of an H100.", "These runs were for 3 cuts of its faces together."]}}